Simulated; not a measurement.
{"formula": "Co7Pd", "space_group": "Fm-3m", "property": "electric field gradients and quadrupole couplings", "method": {"name": "r²SCAN", "program": "dft", "known_error": "In our tests on 74 crystals, none a known magnet or with a U, 83 quadrupole couplings lay typically 10% from the measured ones, but small ones can be far off, and in four salts with nearly degenerate d orbitals Fe's Mössbauer splittings were mostly 1.6 to 3 times too large."}, "notes": ["The gradients are for atoms at rest. Vzz is the tensor's principal value of largest size. A coupling is the size of eQVzz/h, for the isotope's tabulated quadrupole moment Q (Stone, IAEA, INDC(NDS)-0833, 2021). A site's number counts its element's sites in the structure's order.", "The gradients are those of the magnetic state, whose order, uneven filling of the orbitals or slight distortion can give a site a gradient or an asymmetry that the structure's symmetry forbids. Where it makes a site's atoms differ, the largest is given. An NQR line leaves out the hyperfine field of that order, which would split it.", "The remaining notes are on the crystal's structure and ground state.", "r²SCAN puts the magnetic metals Cr, Fe and Co too low in energy beside many of their compounds, so one that has been made can seem unstable, most of all where that element is among its competing phases.", "r²SCAN can give a metal moments that are too large, or that the real one lacks, and can choose the wrong order."], "caution": "Some of these results are doubtful; see the notes after them.", "structure": {"cell": {"a": 7.157}, "sites": [["Pd", "4a", 0, 0, 0], ["Co", "4b", 0.5, 0.5, 0.5], ["Co", "24d", 0, 0.25, 0.25]], "relaxed_in": "r²SCAN", "starting_structure": "a guess, made by putting other elements into a known structure and scaling its cell"}, "values": {"sites": {"Pd": {"Vzz_1e21_V_per_m2": 0.0}, "Co1": {"Vzz_1e21_V_per_m2": 0.0}, "Co2": {"Vzz_1e21_V_per_m2": -0.55, "asymmetry": 0.97, "Vzz_axis": "along ⟨110⟩ (towards a neighbouring Co)", "isotope": "59Co", "quadrupole_coupling_size_MHz": 5.6, "highest_NQR_line_MHz": 1.08}}}, "ground_state": {"method": "r²SCAN", "program": "dft", "energy_above_hull_meV_per_atom": 62, "magnetic_order": "ferromagnetic"}, "notes_on_the_results": {"notes": ["By Löwdin's projections, Co2's d orbitals hold 7.72 electrons, and dxy + dx²−y² − (dxz + dyz)/2 − dz² is −0.03, with z along the axis of Vzz. These counts move charge from anions to cations, so they compare only between sites with like neighbours, and to about 0.03 electron. A positive imbalance makes Vzz more positive, but uneven p orbitals, which aren't counted, often outweigh it.", "Where the asymmetry is near 1, Vzz's sign and axis say little."]}, "run_times": {"this_property": ["r²SCAN single point with electric field gradients (8 atoms, 16×16×16 k-mesh, spin-polarised): 26 s on 16 vCPUs (AMD EPYC).", "r²SCAN single point with electric field gradients (8 atoms, 13×13×13 k-mesh, spin-polarised): 74 s on 4 vCPUs (AMD EPYC).", "r²SCAN single point (8 atoms, 1,024 k-points, spin-polarised): 50 s on 4 vCPUs (AMD EPYC).", "Together these used 15 vCPU-minutes."]}}